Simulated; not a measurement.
{"formula": "Mg2Au4Zn", "space_group": "C2/m", "property": "electric field gradients and quadrupole couplings", "method": {"name": "r²SCAN", "program": "dft", "known_error": "These runs use's own PAW data, which differ from the ground state's."}, "notes": ["The gradients are for atoms at rest. Vzz is the tensor's principal value of largest size. A coupling is the size of eQVzz/h, for the isotope's tabulated quadrupole moment Q (Stone, IAEA, INDC(NDS)-0833, 2021). A site's number counts its element's sites in the structure's order.", "Spin–orbit coupling is left out, which can move the gradients at and beside Au. In our tests it moved some heavy elements' by next to nothing, and Bi's in Bi₂Se₃ by over half."], "caution": "Some of these results are doubtful; see the notes after them.", "structure": {"cell": {"a": 7.517, "b": 4.78, "c": 7.252, "beta": 97.35}, "sites": [["Mg", "4i", 0.2687, 0, 0.7235], ["Au", "4i", 0.1, 0, 0.3599], ["Au", "4i", 0.3645, 0, 0.1194], ["Zn", "2a", 0, 0, 0]], "relaxed_in": "r²SCAN", "starting_structure": "a calculated one from the Alexandria database"}, "values": {"sites": {"Mg": {"Vzz_1e21_V_per_m2": 1.13, "asymmetry": 0.2, "isotope": "25Mg", "quadrupole_coupling_size_MHz": 5.46, "highest_NQR_line_MHz": 1.62}, "Au1": {"Vzz_1e21_V_per_m2": -30.3, "asymmetry": 0.44, "Vzz_axis": "towards a neighbouring Au", "isotope": "197Au", "quadrupole_coupling_size_MHz": 401, "highest_NQR_line_MHz": 207}, "Au2": {"Vzz_1e21_V_per_m2": -20.4, "asymmetry": 0.53, "Vzz_axis": "towards a neighbouring Au", "isotope": "197Au", "quadrupole_coupling_size_MHz": 270, "highest_NQR_line_MHz": 141}, "Zn": {"Vzz_1e21_V_per_m2": -1.84, "asymmetry": 0.96, "isotope": "67Zn", "quadrupole_coupling_size_MHz": 5.42, "highest_NQR_line_MHz": 1.44}}}, "ground_state": {"method": "r²SCAN", "program": "dft", "energy_above_hull_meV_per_atom": 85, "magnetic_order": "none"}, "notes_on_the_results": {"notes": ["By Löwdin's projections in the DFT code, Au1's d orbitals hold 9.80 electrons, and dxy + dx²−y² − (dxz + dyz)/2 − dz² is +0.06, with z along the axis of Vzz; Au2's d orbitals hold 9.80 electrons, and dxy + dx²−y² − (dxz + dyz)/2 − dz² is +0.04, with z along the axis of Vzz. These counts move charge from anions to cations, so they compare only between sites with like neighbours, and to about 0.03 electron. A positive imbalance makes Vzz more positive, but uneven p orbitals, which aren't counted, often outweigh it.", "The gradient at Au1 and Au2 is less sure than the known error says. Those of linear gold(I) were 11 to 38% too small, and those of square-planar gold(III) up to 1.9 mm/s off, most of all where the measured one is near zero.", "At Mg and Zn, a coarser mesh of k-points may change the gradient by up to a quarter, or by 0.04 × 10²¹ V/m² where it is small.", "Where the asymmetry is near 1, Vzz's sign and axis say little."]}, "run_times": {"this_property": ["r²SCAN single point with electric field gradients (7 atoms, 3,240 k-points): 67 s on 16 vCPUs (Intel Xeon).", "r²SCAN single point with electric field gradients on a coarser k-mesh as a check (7 atoms, 1,575 k-points): 1.9 min on 4 vCPUs (Intel Xeon).", "r²SCAN single point (7 atoms, 675 k-points): 55 s on 4 vCPUs (Intel Xeon).", "Together these used 29 vCPU-minutes."]}}